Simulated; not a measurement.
{"formula": "SrIrO3", "space_group": "Cmcm", "property": "relaxed structure and formation energy", "method": {"name": "r²SCAN", "program": "our DFT code", "known_error": "On oxides and halides in our tests, it missed measured formation enthalpies by 0.07 eV per atom and volumes by 1% on average. Its competing phases and elements may have used any of our builds. Put on one zero, their energies agreed within 0.13 meV per atom in nine of ten, but about one magnetic run in fifty ended in another state."}, "notes": ["A learned potential took the relaxation's first steps, and DFT finished it. No distortion of lower symmetry was looked for, except any that an order of spins or orbitals brings, so the crystal may be unstable against one.", "The values with spin–orbit coupling rest on a further run, with no atom moved and the spins started along c. All the others leave it out. In our tests on six compounds, our DFT code and VASP differed by 0.01 eV per atom on average in the coupling's effect on the formation energy.", "The hull is built from a list of measured and predicted phases of these elements, in the same method. Most of those were relaxed by a learned potential and then loosely by DFT, which in a few left the potential's cell as it was.", "In our tests the cohesive energies of 22 transition metals missed by 0.4 eV per atom on average, and a compound carries its elements' errors in proportion.", "The states at the Fermi level are averaged over about 0.1 eV.", "A label such as O1 counts that element's sites, in the structure's order.", "The formation energy is relative to fcc Sr (ferromagnetic in r²SCAN, unlike the real metal; the moments lower that metal by about 8 meV per Sr atom), fcc Ir and O₂ molecules.", "Without a U, r²SCAN can turn an insulating oxide or halide with moments into a metal.", "The magnetic orders were compared without spin–orbit coupling, which is strong on Ir, and can change which is lowest.", "r²SCAN can give a metal moments that are too large, or that the real one lacks, and can choose the wrong order."], "structure": {"cell": {"a": 3.231, "b": 10.178, "c": 7.474}, "sites": [["Sr", "4c", 0, 0.2482, 0.25], ["Ir", "4a", 0, 0, 0], ["O", "4c", 0, 0.934, 0.25], ["O", "8f", 0, 0.3805, 0.5453]], "relaxed_in": "r²SCAN", "before_relaxation": {"source": "a calculated one from the Open Quantum Materials Database", "space_group": "Cmcm", "cell": {"a": 3.255, "b": 10.164, "c": 7.469}, "sites": [["Sr", "4c", 0, 0.2478, 0.25], ["Ir", "4a", 0, 0, 0], ["O", "4c", 0, 0.9341, 0.25], ["O", "8f", 0, 0.3789, 0.5451]]}}, "values": {"formation_energy_eV_per_atom": -1.847, "energy_above_hull_meV_per_atom": 0, "cohesive_energy_eV_per_atom": 5.33, "band_gap_eV": 0.0, "states_at_fermi_level_per_eV_per_atom": 0.27, "unenhanced_sommerfeld_coefficient_mJ_per_K2_per_mol_of_atoms": 0.65, "density_g_per_cm3": 8.86, "volume_Å3_per_atom": 12.29, "magnetic_order": "antiferromagnetic", "kind_of_order_is_decided_in_this_method": true, "net_moment_μB_per_formula_unit": 0.0, "formation_energy_with_spin_orbit_eV_per_atom": -1.866, "band_gap_with_spin_orbit_eV": 0.0, "states_at_fermi_level_with_spin_orbit_per_eV_per_atom": 0.38, "dimensions_of_bonding": 3, "is_polar": false, "nearest_neighbours_Å": {"Ir–O": 1.99, "Sr–O": 2.49}, "neighbours": {"Sr": "8 O (2 at 2.49, 4 at 2.58 and 2 at 2.59 Å) [1 more O at 3.20 Å]", "Ir": "6 O (2 at 1.99 and 4 at 2.05 Å) [IrO₆ octahedron, angles 76 to 104°]", "O1": "2 Ir at 1.99 Å (140° apart) and 2 Sr at 2.49 Å", "O2": "2 Ir at 2.05 Å (104° apart) and 3 Sr (2 at 2.58 and 1 at 2.59 Å)"}, "shortest_distances_of_other_pairs_Å": {"Sr–Ir": 3.14, "Sr–Sr": 3.23, "Ir–Ir": 3.23}, "lowest_mixture_of_other_formulas": [{"formula": "Sr5Ir3O12", "space_group": "P-62m", "share_of_atoms": 0.8, "formation_energy_eV_per_atom": -2.079, "structure_is_by_analogy": true}, {"formula": "IrO2", "space_group": "P4_2/mnm", "share_of_atoms": 0.18, "formation_energy_eV_per_atom": -0.949, "structure_is_from": "the Materials Project"}, {"formula": "Ir", "share_of_atoms": 0.02}], "energy_above_that_mixture_meV_per_atom": -13}, "measured": ["Measured on SrIrO3 (C2/c): Sommerfeld coefficient 1.4 mJ/(K² mol of atoms) (roughly, from the heat capacity, on a polycrystal).", "Measured on SrIrO3 (Pnma): band gap 0 eV (a metal, no gap)."], "notes_on_the_results": {"notes": ["Through its 8 O, Sr shares faces with 2 Sr, edges with 4 Sr and 6 Ir, and corners with 4 Ir. Through its 6 O, Ir shares edges with 6 Sr and 2 Ir, and corners with 4 Sr and 2 Ir (Ir–O–Ir 140°).", "Another structure of this formula, one from the Materials Project in space group C2/c, lies 37 meV per atom above the crystal.", "The relaxed crystal is itself among the listed phases, one built by analogy with a form of CaIrO₃.", "It has no gap, as the valence and conduction bands overlap, by at least 0.33 eV.", "With spin–orbit coupling it has no gap, as the valence and conduction bands overlap by at least 0.25 eV. Without it there is none, as they overlap by at least 0.33 eV. The two overlaps come from different k-points, so a change in them needn't all be the coupling's."]}, "run_times": {"relaxation_and_ground_state": ["The learned potential PET-MAD, first guess at the structure, which DFT may not use (10 atoms): 15 s on 4 vCPUs (AMD EPYC).", "Our DFT code, r²SCAN single point, 8 runs (10 atoms): from 7 s (240 k-points, light settings) to 20 s (400 k-points, spin-polarised, light settings) on 4 vCPUs (AMD EPYC), summing to 1.8 min.", "Our DFT code, r²SCAN single point, 15 runs (spin-polarised): from 8 s (20 atoms, 120 k-points, light settings) to 1.9 min (40 atoms, 192 k-points) on 16 vCPUs (AMD EPYC), summing to 6.5 min.", "Our DFT code, r²SCAN relaxation, 5 runs (spin-polarised): from 12 s (10 atoms, 324 k-points, 5 steps) to 2.4 min (40 atoms, 96 k-points, 5 steps) on 16 vCPUs (AMD EPYC), summing to 4.1 min.", "Our DFT code, r²SCAN single point with band energies, 3 runs (20 atoms, 384 k-points, spin-polarised): from 29 s (bands at 10 k-points) to 66 s (bands at 188 k-points) on 16 vCPUs (AMD EPYC), summing to 2.1 min.", "Our DFT code, r²SCAN single point with density of states (20 atoms, 96 k-points, 768-point k-mesh for the density of states, spin-polarised): 49 s on 16 vCPUs (AMD EPYC).", "Our DFT code, r²SCAN+SOC single point with density of states (20 atoms, 96 k-points, 768-point k-mesh for the density of states): 7.8 min on 16 vCPUs (AMD EPYC).", "Our DFT code, r²SCAN+SOC single point with band energies (20 atoms, 96 k-points, bands at 11 k-points): 3.1 min on 16 vCPUs (AMD EPYC).", "Together these used 6.6 vCPU-hours."]}}